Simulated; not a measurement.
{"formula": "Ba2HfSnO6", "space_group": "Fm-3m", "property": "band gap", "method": {"name": "HSE06, without phonons or spin–orbit coupling, but for the values that name the coupling", "program": "our DFT code"}, "notes": ["The change that spin–orbit coupling makes to the gap is from HSE06 made self-consistent with it."], "structure": {"cell": {"a": 8.304}, "sites": [["Ba", "8c", 0.25, 0.25, 0.25], ["Hf", "4a", 0, 0, 0], ["Sn", "4b", 0.5, 0.5, 0.5], ["O", "24e", 0.2505, 0, 0]], "relaxed_in": "r²SCAN", "starting_structure": "a calculated one from the Alexandria database"}, "values": {"band_gap_eV": 5.83, "gap_type": "direct", "valence_top_at": "Γ", "conduction_bottom_at": "Γ", "least_direct_gap_eV": 5.83, "band_gap_with_spin_orbit_eV": 5.83, "least_direct_gap_with_spin_orbit_eV": 5.83}, "ground_state": {"method": "r²SCAN", "program": "our DFT code", "energy_above_hull_meV_per_atom": 0, "band_gap_eV": 4.85, "band_gap_with_spin_orbit_eV": 4.85, "magnetic_order": "none"}, "repeats": [{"of": "relaxation and ground state", "report": ["VASP relaxed Ba₂HfSnO₆ again in r²SCAN, from our DFT code's structure but with its own starting spins, with VASP's own PAW files and energies of the elements. Our DFT code's values are in brackets.", "It has space group Fm-3m, with a = 8.305 Å (8.304 Å), and no atom shifted by more than 0.001 Å within the cell.", "Formation energy: −3.089 eV per atom (−3.077).", "Volume: 14.32 Å³ per atom (14.32).", "Gap in HSE06: 5.74 eV (5.83).", "Gap in r²SCAN: 4.84 eV (4.85).", "For the gap, VASP ran HSE06 on a coarse k-mesh. Its gap is corrected by the change in our DFT code's from that mesh to the ground state's, which is under 0.01 eV."], "run_times": {"this_calculation": ["The learned potential PET-OMat, finite-difference Hessian to precondition DFT's relaxation (10 atoms): 8 s on 4 vCPUs (Intel Xeon).", "Our DFT code, HSE06 single point with band energies (10 atoms, 16 k-points, bands at 1 k-point): 6 s on 16 vCPUs (AMD EPYC)."]}}], "notes_on_the_results": {"on_the_method": {"known_error": "In our tests on crystals other than halides to which it gave 4 to 6 eV, HSE06 missed 14 measured band gaps by 0.4 eV on average, nearly always too narrow, and 28 edges of absorption by as much, either way."}}, "run_times": {"this_property": ["Our DFT code, HSE06 single point, 2 runs (10 atoms): 4 s (3×3×3 k-mesh) and 7 s (4×4×4 k-mesh) on 16 vCPUs (AMD EPYC).", "Our DFT code, HSE06+SOC single point (10 atoms, 3×3×3 k-mesh): 20 s on 16 vCPUs (AMD EPYC).", "Together these used 8.3 vCPU-minutes."]}}